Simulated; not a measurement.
{"formula": "LaYMg", "space_group": "Cmcm", "property": "optical response and colour of a metal", "method": {"name": "r²SCAN", "program": "dft", "known_error": "In our tests on 21 metals, its reflectance near 633 nm missed the measured one by 4 percentage points in the median, but by 19 to 28 in copper, TiN and AuAl₂, and in an earlier test by 38 in VN."}, "notes": ["The spectrum is that of independent particles, without local fields or spin–orbit coupling. The free electrons' damping isn't calculated, but taken as 0.1 eV. The transitions between bands are smeared by 0.1 eV, and their lifetimes, which would smooth peaks and dips, are left out.", "A reflectance is a flat surface's at normal incidence, and the colour is that of its mirror reflection in daylight. They and ε are means over polarisations. The film is free-standing and has that mean ε, and the sunlight is AM1.5G. The sphere is far smaller than the wavelength, and a value for a range is a mean over photon energy.", "These are the figures of the magnetic order that is given, and can change much with that order. The plasma energy and colour can be far off if the moments are false. r²SCAN misplaces the f levels of La, so the transitions from or to them are unreliable.", "The lowest plasmon is taken as the first energy at which ε₁ rises through zero with an ε₂ under 2, or under 5 if that zero is sharp. The strongest peak of energy loss can lie far higher. Over 8 eV ε₁ often grazes zero, so the plasmon can be many eV wide, and another zero could have counted. Its energy hasn't been tested against measurement."], "caution": "The crystal's structure or ground state is in some doubt; see the notes after the results.", "values": {"unscreened_plasma_energy_of_free_electrons_eV": 2.72, "least_unscreened_plasma_energy_over_polarisations_eV": 1.91, "polarisation_of_plasmon_and_onset": "along a", "lowest_plasmon_eV": 11.06, "interband_onset_eV": null, "reflectance_percent": {"450 nm": 62, "550 nm": 61, "633 nm": 62, "650 nm": 62}, "permittivity_at_633_nm": {"ε1": -7.3, "ε2": 21}, "interband_ε2": {"0.5 eV": 68, "0.75 eV": 63, "1 eV": 41, "1.25 eV": 30, "1.5 eV": 23, "2 eV": 20, "3 eV": 8.4, "5 eV": 3.6}, "plasmonic_quality_−ε1/ε2_at_633_nm": 0.35, "colour_CIELAB": {"L*": 83, "a*": 1, "b*": -1, "C*": 1}, "sunlight_absorbed_by_an_opaque_piece_percent": 36, "daylight_through_a_10_nm_film_percent": 24, "width_of_hyperbolic_range_eV": 0.0, "absorption_of_a_small_sphere_in_water_um2_per_um3": {"400 to 700 nm": 18, "700 to 1350 nm": 5.2}, "mean_interband_ε2_from_800_to_2500_nm": 44}, "structure": {"cell": {"a": 5.456, "b": 12.744, "c": 5.436}, "sites": [["La", "4c", 0, 0.0883, 0.25], ["Y", "4c", 0, 0.3995, 0.25], ["Mg", "4c", 0, 0.7512, 0.25]], "relaxed_in": "r²SCAN", "starting_structure": "a calculated one from the Alexandria database"}, "ground_state": {"method": "r²SCAN", "program": "dft", "energy_above_hull_meV_per_atom": 28, "magnetic_order": "ferromagnetic", "kind_of_order_is_decided_in_this_method": false}, "notes_on_the_results": {"notes": ["The free electrons' plasma energy is 2.72 eV (3.2 along a, 1.9 along b and 2.8 along c). The plasmon is given for light polarised along a, where the crystal conducts best. With the transitions between bands, the lowest plasmon lies at 11.06 eV, where that polarisation's ε₁ rises through zero and ε₂, with the free electrons' part, is 0.38.", "For light polarised along a, the ε₂ of the transitions between bands is already over 1 at 0.3 eV, the lowest energy that is looked at, so no onset is given. A clear window, in which it stays under 1 just above the plasmon, is looked for only where the plasmon lies under 5 eV.", "The absorption of a small sphere of it in water has no strong, clear peak between 0.5 and 5 eV, but rises to 134 μm² per μm³ by 5 eV. The sphere's plasmon needs ε₁ near −3.5 and a small ε₂.", "From 0.3 eV, the lowest energy that is looked at, to 0.83 eV, ε₁ is negative for one polarisation and positive for another. But to count as hyperbolic it has to be larger in size than ε₂ in both, and no such range is 0.05 eV wide. Within that stretch it comes nearest at 0.39 eV, where ε is −45 + 88i along a, 38 + 76i along b and −4.2 + 94i along c.", "The remaining notes are on the crystal's structure and ground state.", "The magnetic order is undecided, since the lowest states are too close to rank with confidence. DFT often gives a metal weak moments that the real one lacks, so this one's may not be real."]}, "run_times": {"this_property": ["r²SCAN single point with independent-particle optics (6 atoms, 504 k-points, 252-point k-mesh for the optics, 120 bands, k·p interpolation between the k-points, spin-polarised): 52 s on 16 vCPUs (AMD EPYC)."]}}